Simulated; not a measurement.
{"material": "Y₃Ge₅ on H-terminated diamond(111)", "family": "contacts to diamond", "design": {"semiconductor": "diamond", "face": "(111)", "contact": "Y3Ge5", "termination": "H"}, "name": "Y₃Ge₅ on H-terminated diamond(111)", "semiconductor": "diamond", "semiconductor_face": "(111)", "contact": "Y3Ge5", "contact_structure": "AlB₂ type with ordered vacancies", "contact_space_group": "P-62m", "spin": "none, so any magnetic order is left out", "terminating_element": "H", "segregated_element": null, "method": "Periodic cells of alternating semiconductor and contact, each with two interfaces and its own orientation of the contact, which takes the strain. The learned potential PET-MAD chose each cell's endings and arrangement. Our DFT code then relaxed all but the semiconductor's middle in r²SCAN (PAW, 480 eV). A barrier joins r²SCAN's Fermi level to the bulk's HSE06 band edges through the electrostatic potential in that middle, with spin–orbit coupling in the valence edge. It and the interface energy are means of the cell's two interfaces. The interface energy is against the bulk semiconductor and the strained contact, whose strain energy is the learned potential's, at the chemical potentials given, which are in the middle of any range that is left free, and against the pure element for any added atoms. That with no reservoir has each cell at the potentials that favour it least, of those that the two crystals allow. A relaxation has settled once its forces are under 0.12 eV/Å and the next step promises under 0.03 eV, or once they are under 0.35 eV/Å and two steps have gained under 0.03 eV.", "check_against_measurements": {"summary": "This method failed its comparison with measurements on such contacts. Against published hole barriers of 38 contacts on bare or terminated diamond, it was 0.62 eV off (root mean square), and 0.31 eV too high on average. The difference between two contacts or terminations was 0.66 eV off, which ties with the 0.67 eV of predicting none. Compounds and interface energies are unchecked. That comparison came before terminated faces were made to keep their order, and a rerun of most of those cases was no better. The calculated gap is 5.30 eV, against a measured 5.47 (as quoted by Baumann and Nemanich, Journal of Applied Physics 83, 2072, 1998). So these values are this method's, and aren't known to be a real contact's.", "properties": {}}, "notes": ["with one cell, the barrier is that of the arrangement found, and another search could give a different one", "every interface is clean and at 0 K; the search lets the outer 3 to 4 Å of each crystal mix, which for a reactive metal can take up most or all of the contact, as that may be only 11 Å thick", "the search is short and can miss the lowest arrangement, and the barriers have no image lowering or band bending", "the k-mesh is shifted to leave out the zone's centre, so states at a band's very edge aren't sampled; a negative barrier means that the Fermi level lies in the band, and its size is rough", "VASP supplied the band edges' small steps from the k-mesh to the true extrema, and the spin–orbit shift", "each face has one terminating atom for each of its outer atoms, and the search favoured arrangements that keep that layer on it under the contact"], "electron_barrier_eV": 4.18, "hole_barrier_eV": 1.11, "hse06_band_gap_eV": 5.3, "interface_energy_J_per_m2": 0.53, "interface_energy_with_no_reservoir_J_per_m2": 1.17, "values_are": "means over the cells", "cells_without_a_result": 0, "barrier_standard_error_eV": 0.14, "barrier_standard_error_is": "from the 0.14 eV by which such a contact's cells usually scatter", "chemical_potentials_against_the_elements_eV": {"C": 0.0, "Y": -1.02, "Ge": -0.61}, "cells": [{"contact_face": "(0001)", "contact_strains_percent": [-3.4, -3.4], "area_angstrom2": 38.4, "formula": "C140H14Ge15Y12", "electron_barrier_eV": 4.18, "hole_barrier_eV": 1.11, "interface_energy_J_per_m2": 0.53, "k_mesh": [6, 6, 1], "largest_force_eV_per_angstrom": 0.111, "relaxation_settled": true, "thickest_mixed_layer_angstrom": 0.0, "contact_atoms": 27, "contact_atoms_over_3.6_angstrom_from_the_semiconductors": 27, "structure_from_the_learned_potential": {"lattice_angstrom": [[-1.259, 6.541, 0.0], [-5.035, -4.361, 0.0], [1.403, 3.822, 39.888]], "species": ["Ge", "Ge", "Ge", "Ge", "Ge", "Y", "Y", "Y", "H", "H", "H", "H", "H", "H", "H", "C", "C", "C", "C", "C", "C", "C", "C", "C", "C", "C", "C", "C", "C", "C", "C", "C", "C", "C", "C", "C", "C", "C", "C", "C", "C", "C", "C", "C", "C", "C", "C", "C", "C", "C", "C", "C", "C", "C", "C", "C", "C", "C", "C", "C", "C", "C", "C", "C", "C", "C", "C", "C", "C", "C", "C", "C", "C", "C", "C", "C", "C", "C", "C", "C", "C", "C", "C", "C", "C", "C", "C", "C", "C", "C", "C", "C", "C", "C", "C", "C", "C", "C", "C", "C", "C", "C", "C", "C", "C", "C", "C", "C", "C", "C", "C", "C", "C", "C", "C", "C", "C", "C", "C", "C", "C", "C", "C", "C", "C", "C", "C", "C", "C", "C", "C", "C", "C", "C", "C", "C", "C", "C", "C", "C", "C", "C", "C", "C", "C", "C", "C", "C", "C", "C", "C", "C", "C", "C", "C", "H", "H", "H", "H", "H", "H", "H", "Y", "Y", "Y", "Ge", "Ge", "Ge", "Ge", "Ge", "Y", "Y", "Y", "Ge", "Ge", "Ge", "Ge", "Ge", "Y", "Y", "Y"], "cartesian_positions_angstrom": [[-0.852, 3.263, -16.762], [-3.982, -3.288, -16.756], [-3.039, -0.557, -16.754], [-1.782, 5.623, -16.734], [-3.044, 1.981, -16.732], [-1.02, 1.197, -14.709], [-4.746, 0.62, -14.701], [-3.365, 4.129, -14.704], [-2.52, 4.364, -11.605], [-2.521, 0.001, -11.607], [-3.78, -2.186, -11.61], [-1.266, 2.18, -11.606], [-5.033, 0.003, -11.606], [-6.296, 2.185, -11.603], [-3.782, 2.185, -11.605], [-2.524, -0.002, -10.501], [-2.522, 4.363, -10.497], [-3.782, -2.182, -10.504], [-1.265, 2.18, -10.498], [-5.041, -0.001, -10.498], [-6.297, 2.183, -10.496], [-3.78, 2.181, -10.498], [-1.265, 0.725, -10.02], [-1.263, 5.089, -10.016], [-5.04, -1.455, -10.02], [-3.782, 0.726, -10.02], [-5.038, 2.908, -10.017], [-2.525, -1.456, -10.018], [-2.522, 2.909, -10.018], [-1.264, 0.724, -8.474], [-2.521, 2.908, -8.472], [-1.265, 5.086, -8.468], [-3.778, 0.73, -8.472], [-5.039, 2.906, -8.471], [-2.526, -1.452, -8.471], [-5.04, -1.459, -8.472], [-2.519, 1.456, -7.959], [-1.261, 3.631, -7.958], [-5.04, -2.913, -7.959], [-3.781, 3.634, -7.962], [-3.785, -0.724, -7.959], [-1.266, -0.728, -7.957], [-5.04, 1.453, -7.958], [-2.521, 1.453, -6.416], [-1.262, 3.633, -6.416], [-5.038, -2.907, -6.416], [-3.781, 3.634, -6.419], [-5.038, 1.454, -6.416], [-1.26, -0.73, -6.414], [-3.78, -0.725, -6.416], [-2.52, -0.001, -5.907], [-2.522, 4.358, -5.904], [-5.039, 0.0, -5.905], [-1.262, 2.179, -5.905], [-6.298, 2.18, -5.905], [-3.779, -2.179, -5.906], [-3.779, 2.181, -5.904], [-2.519, -0.001, -4.368], [-2.519, 4.361, -4.364], [-5.038, -0.002, -4.365], [-0.0, 0.002, -4.364], [-3.776, 2.181, -4.365], [-3.778, -2.182, -4.367], [-1.261, 2.18, -4.366], [-5.036, -1.455, -3.854], [-1.26, 5.088, -3.854], [-3.778, 0.726, -3.855], [-5.035, 2.907, -3.854], [-1.261, 0.726, -3.854], [-2.518, 2.908, -3.853], [-2.52, -1.454, -3.854], [-5.036, -1.454, -2.313], [-1.259, 5.088, -2.313], [-3.777, 0.727, -2.313], [-5.036, 2.907, -2.313], [-1.259, 0.727, -2.313], [-2.518, 2.907, -2.313], [-2.518, -1.454, -2.313], [-3.777, -0.727, -1.799], [-5.036, 1.454, -1.799], [-2.518, 1.454, -1.799], [-3.777, 3.634, -1.799], [-5.036, -2.907, -1.799], [-1.259, 3.634, -1.799], [-1.259, -0.727, -1.799], [-3.777, -0.727, -0.257], [-5.036, 1.454, -0.257], [-2.518, 1.454, -0.257], [-3.777, 3.634, -0.257], [-5.036, -2.907, -0.257], [-1.259, 3.634, -0.257], [-1.259, -0.727, -0.257], [-2.518, 0.0, 0.257], [-3.777, 2.18, 0.257], [-1.259, 2.18, 0.257], [-2.518, 4.361, 0.257], [-3.777, -2.18, 0.257], [-5.036, 0.0, 0.257], [-1.259, 6.541, 0.257], [-2.518, 0.0, 1.799], [-3.777, 2.18, 1.799], [-1.259, 2.18, 1.799], [-2.518, 4.361, 1.799], [-3.777, -2.18, 1.799], [-5.036, 0.0, 1.799], [-1.259, 6.541, 1.799], [-1.259, 0.727, 2.313], [-2.518, 2.907, 2.313], [-5.036, -1.454, 2.313], [-1.259, 5.088, 2.313], [-2.518, -1.454, 2.313], [-3.777, 0.727, 2.313], [-5.036, 2.907, 2.313], [-1.26, 0.726, 3.854], [-2.518, 2.907, 3.854], [-5.035, -1.454, 3.854], [-1.258, 5.088, 3.855], [-2.518, -1.455, 3.854], [-3.776, 0.726, 3.854], [-5.036, 2.907, 3.854], [-3.777, 3.633, 4.366], [-5.034, 1.454, 4.368], [-1.259, 3.633, 4.367], [-2.518, 1.454, 4.368], [-1.26, -0.728, 4.367], [-3.776, -0.727, 4.367], [-5.036, -2.907, 4.365], [-5.036, 1.45, 5.91], [-3.778, 3.633, 5.906], [-2.517, 1.452, 5.911], [-1.258, 3.633, 5.908], [-5.035, -2.908, 5.907], [-1.259, -0.73, 5.909], [-3.776, -0.73, 5.907], [-3.777, -2.183, 6.424], [-5.034, -0.004, 6.424], [-1.258, 2.18, 6.423], [-6.295, 2.179, 6.422], [-3.777, 2.18, 6.421], [-2.519, 4.357, 6.422], [-2.518, -0.003, 6.424], [-3.778, 2.18, 7.97], [-1.261, 2.179, 7.972], [-6.293, 2.176, 7.971], [-5.038, 0.0, 7.971], [-3.776, -2.181, 7.973], [-2.521, 4.36, 7.97], [-2.516, 0.003, 7.974], [-3.779, 0.727, 8.448], [-5.037, -1.454, 8.448], [-1.254, 0.726, 8.452], [-2.519, 2.907, 8.451], [-2.519, -1.452, 8.452], [-1.262, 5.084, 8.455], [-5.036, 2.906, 8.452], [-5.041, -1.451, 9.556], [-3.782, 0.73, 9.556], [-2.519, 2.909, 9.557], [-1.249, 0.723, 9.56], [-5.036, 2.909, 9.558], [-1.265, 5.081, 9.563], [-2.517, -1.452, 9.56], [-0.71, 1.421, 12.617], [-3.331, 4.451, 12.616], [-4.644, 0.659, 12.62], [-1.636, 5.809, 14.64], [-4.15, -1.456, 14.641], [-4.476, 2.725, 14.66], [-2.576, 0.535, 14.663], [-1.629, 3.272, 14.663], [-4.678, 0.633, 16.759], [-0.663, 1.401, 16.762], [-3.341, 4.49, 16.761], [-2.576, 0.528, 18.895], [-1.628, 3.271, 18.897], [-4.48, 2.724, 18.896], [-1.638, 5.806, 18.898], [-4.153, -1.458, 18.898], [-4.681, 0.632, 21.037], [-0.666, 1.4, 21.038], [-3.343, 4.491, 21.037]]}, "structure_relaxed_in_r2scan": {"lattice_angstrom": [[-1.259, 6.541, 0.0], [-5.035, -4.361, 0.0], [1.398, 3.795, 40.346]], "species": ["Ge", "Ge", "Ge", "Ge", "Ge", "Y", "Y", "Y", "H", "H", "H", "H", "H", "H", "H", "C", "C", "C", "C", "C", "C", "C", "C", "C", "C", "C", "C", "C", "C", "C", "C", "C", "C", "C", "C", "C", "C", "C", "C", "C", "C", "C", "C", "C", "C", "C", "C", "C", "C", "C", "C", "C", "C", "C", "C", "C", "C", "C", "C", "C", "C", "C", "C", "C", "C", "C", "C", "C", "C", "C", "C", "C", "C", "C", "C", "C", "C", "C", "C", "C", "C", "C", "C", "C", "C", "C", "C", "C", "C", "C", "C", "C", "C", "C", "C", "C", "C", "C", "C", "C", "C", "C", "C", "C", "C", "C", "C", "C", "C", "C", "C", "C", "C", "C", "C", "C", "C", "C", "C", "C", "C", "C", "C", "C", "C", "C", "C", "C", "C", "C", "C", "C", "C", "C", "C", "C", "C", "C", "C", "C", "C", "C", "C", "C", "C", "C", "C", "C", "C", "C", "C", "C", "C", "C", "C", "H", "H", "H", "H", "H", "H", "H", "Y", "Y", "Y", "Ge", "Ge", "Ge", "Ge", "Ge", "Y", "Y", "Y", "Ge", "Ge", "Ge", "Ge", "Ge", "Y", "Y", "Y"], "cartesian_positions_angstrom": [[-0.843, 3.287, -16.949], [-3.975, -3.263, -17.014], [-3.028, -0.53, -17.014], [-1.772, 5.633, -17.037], [-3.025, 2.019, -17.037], [-1.101, 1.115, -14.962], [-4.737, 0.792, -14.962], [-3.293, 4.136, -15.028], [-2.516, 4.368, -11.616], [-2.517, 0.006, -11.614], [-3.778, -2.181, -11.616], [-1.263, 2.184, -11.616], [-5.041, 0.003, -11.614], [-6.298, 2.18, -11.618], [-3.779, 2.184, -11.616], [-2.518, 0.005, -10.51], [-2.521, 4.364, -10.511], [-3.778, -2.18, -10.511], [-1.261, 2.183, -10.509], [-5.038, 0.003, -10.508], [-6.297, 2.184, -10.513], [-3.78, 2.183, -10.511], [-1.259, 0.73, -10.024], [-1.262, 5.092, -10.026], [-5.036, -1.452, -10.027], [-3.778, 0.73, -10.024], [-5.039, 2.908, -10.025], [-2.521, -1.449, -10.025], [-2.521, 2.91, -10.026], [-1.262, 0.729, -8.475], [-2.52, 2.909, -8.478], [-1.262, 5.087, -8.476], [-3.78, 0.727, -8.475], [-5.038, 2.908, -8.477], [-2.518, -1.453, -8.477], [-5.037, -1.453, -8.477], [-2.521, 1.456, -7.965], [-1.261, 3.634, -7.963], [-5.037, -2.906, -7.964], [-3.779, 3.635, -7.963], [-3.777, -0.728, -7.965], [-1.259, -0.725, -7.965], [-5.038, 1.454, -7.964], [-2.519, 1.456, -6.423], [-1.26, 3.637, -6.42], [-5.037, -2.904, -6.422], [-3.778, 3.637, -6.421], [-5.036, 1.456, -6.422], [-1.26, -0.723, -6.423], [-3.778, -0.723, -6.423], [-2.519, 0.003, -5.909], [-2.519, 4.364, -5.908], [-5.036, 0.003, -5.908], [-1.26, 2.183, -5.908], [-6.294, 2.183, -5.91], [-3.778, -2.177, -5.91], [-3.777, 2.183, -5.908], [-2.518, 0.0, -4.368], [-2.52, 4.361, -4.367], [-5.037, -0.0, -4.367], [-0.001, -0.0, -4.368], [-3.778, 2.18, -4.367], [-3.778, -2.182, -4.369], [-1.26, 2.181, -4.368], [-5.035, -1.454, -3.854], [-1.26, 5.088, -3.854], [-3.777, 0.726, -3.854], [-5.036, 2.907, -3.854], [-1.259, 0.727, -3.853], [-2.518, 2.907, -3.854], [-2.52, -1.454, -3.854], [-5.036, -1.454, -2.313], [-1.259, 5.088, -2.313], [-3.777, 0.727, -2.313], [-5.036, 2.907, -2.313], [-1.259, 0.727, -2.313], [-2.518, 2.907, -2.313], [-2.518, -1.454, -2.313], [-3.777, -0.727, -1.799], [-5.036, 1.454, -1.799], [-2.518, 1.454, -1.799], [-3.777, 3.634, -1.799], [-5.036, -2.907, -1.799], [-1.259, 3.634, -1.799], [-1.259, -0.727, -1.799], [-3.777, -0.727, -0.257], [-5.036, 1.454, -0.257], [-2.518, 1.454, -0.257], [-3.777, 3.634, -0.257], [-5.036, -2.907, -0.257], [-1.259, 3.634, -0.257], [-1.259, -0.727, -0.257], [-2.518, 0.0, 0.257], [-3.777, 2.18, 0.257], [-1.259, 2.18, 0.257], [-2.518, 4.361, 0.257], [-3.777, -2.18, 0.257], [-5.036, 0.0, 0.257], [-1.259, 6.541, 0.257], [-2.518, 0.0, 1.799], [-3.777, 2.18, 1.799], [-1.259, 2.18, 1.799], [-2.518, 4.361, 1.799], [-3.777, -2.18, 1.799], [-5.036, 0.0, 1.799], [-1.259, 6.541, 1.799], [-1.259, 0.727, 2.313], [-2.518, 2.907, 2.313], [-5.036, -1.454, 2.313], [-1.259, 5.088, 2.313], [-2.518, -1.454, 2.313], [-3.777, 0.727, 2.313], [-5.036, 2.907, 2.313], [-1.26, 0.727, 3.854], [-2.519, 2.909, 3.854], [-5.038, -1.453, 3.854], [-1.26, 5.088, 3.854], [-2.519, -1.452, 3.853], [-3.776, 0.727, 3.854], [-5.037, 2.907, 3.853], [-3.778, 3.636, 4.366], [-5.035, 1.453, 4.366], [-1.26, 3.635, 4.369], [-2.518, 1.455, 4.366], [-1.26, -0.726, 4.368], [-3.778, -0.727, 4.367], [-5.036, -2.907, 4.367], [-5.035, 1.453, 5.908], [-3.776, 3.634, 5.908], [-2.517, 1.453, 5.908], [-1.259, 3.635, 5.91], [-5.036, -2.908, 5.909], [-1.26, -0.726, 5.91], [-3.777, -0.728, 5.909], [-3.776, -2.182, 6.42], [-5.035, -0.0, 6.42], [-1.259, 2.181, 6.42], [-6.293, 2.179, 6.421], [-3.776, 2.18, 6.42], [-2.517, 4.36, 6.421], [-2.519, 0.0, 6.421], [-3.778, 2.184, 7.97], [-1.26, 2.184, 7.969], [-6.297, 2.181, 7.969], [-5.038, 0.002, 7.97], [-3.778, -2.178, 7.969], [-2.519, 4.364, 7.97], [-2.518, 0.001, 7.97], [-3.779, 0.729, 8.452], [-5.036, -1.451, 8.454], [-1.259, 0.731, 8.457], [-2.519, 2.91, 8.454], [-2.519, -1.454, 8.458], [-1.26, 5.089, 8.455], [-5.038, 2.908, 8.454], [-5.036, -1.448, 9.558], [-3.775, 0.725, 9.559], [-2.515, 2.91, 9.56], [-1.26, 0.724, 9.563], [-5.04, 2.909, 9.56], [-1.261, 5.088, 9.561], [-2.52, -1.45, 9.565], [-0.636, 1.389, 12.834], [-3.337, 4.588, 12.77], [-4.737, 0.546, 12.77], [-1.626, 5.814, 14.839], [-4.151, -1.475, 14.839], [-4.481, 2.721, 14.75], [-2.576, 0.532, 14.816], [-1.629, 3.264, 14.816], [-4.672, 0.654, 16.925], [-0.66, 1.398, 16.948], [-3.352, 4.463, 16.925], [-2.579, 0.526, 19.07], [-1.628, 3.27, 19.07], [-4.507, 2.73, 19.07], [-1.655, 5.795, 19.071], [-4.162, -1.441, 19.071], [-4.672, 0.655, 21.217], [-0.661, 1.398, 21.194], [-3.353, 4.463, 21.217]]}}], "notes_on_the_results": {"notes": ["the search could add or remove atoms at the chemical potentials given, as if from a reservoir, and the interface energy includes what that gained; had the two crystals been their only source, with pure elements left over, the same cells would give 1.17 J/m², or less if those elements reacted in turn"]}, "run_times": ["structure search with the learned potential PET-MAD (181 atoms): 1,224 s on 16 vCPUs (AMD EPYC).", "r²SCAN relaxation in our DFT code (181 atoms): 305 s on 16 vCPUs (Intel Xeon).", "r²SCAN single point in our DFT code (181 atoms): 893 s on 16 vCPUs (Intel Xeon)."]}